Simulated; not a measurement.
{"formula": "Y2(CN2)NBr", "space_group": "Cmmm", "property": "effective masses", "method": {"name": "r²SCAN without spin–orbit coupling or phonons, as the bare bands' conductivity masses, averaged over each edge's carriers at 300 K", "program": "The DFT code and BoltzTraP2 26.3.1", "known_error": "In our tests against HSE06 with spin–orbit coupling, r²SCAN's mean masses were 8% off for the electrons of 12 semiconductors and 13% off for the holes of nine, which were mostly too light."}, "notes": ["A carrier's mass is the harmonic mean over directions.", "The distance to the next band is the least at one k-point, among the states within 0.1 eV of the edge.", "Coordinates of k are in the reciprocal axes of the conventional cell.", "The remaining notes are on the crystal's structure and ground state.", "The gap in r²SCAN is typically 20 to 30% too narrow, by our tests."], "values": {"electron_mass_mₑ": 0.73, "electron_masses_by_direction_mₑ": {"along b": 0.53, "along c": 0.77, "along a": 1.1}, "electron_density_of_states_mass_mₑ": 0.73, "effective_density_of_conduction_states_at_300_K_per_cm3": 1.6e+19, "conduction_bottom_at": "zone-boundary point k = (0, 1, 0)", "distance_to_the_next_conduction_band_eV": 0.9, "hole_mass_mₑ": 1.5, "hole_masses_by_direction_mₑ": {"along c": 0.65, "along b": 3.5, "along a": 4.0}, "hole_density_of_states_mass_mₑ": 1.8, "effective_density_of_valence_states_at_300_K_per_cm3": 6.2e+19, "valence_top_at": "zone-boundary point k = (0, 0, 0.5)", "distance_to_the_next_valence_band_eV": 0.45}, "structure": {"cell": {"a": 9.224, "b": 13.118, "c": 3.73}, "sites": [["Y", "4g", 0.2206, 0, 0], ["Y", "4j", 0, 0.3681, 0.5], ["C", "4e", 0.25, 0.25, 0], ["N", "4h", 0.3458, 0, 0.5], ["N", "8p", 0.1689, 0.324, 0], ["Br", "4j", 0, 0.1267, 0.5]], "relaxed_in": "r²SCAN", "starting_structure": "a calculated one, made by putting other elements into a structure from the Materials Project or the Crystallography Open Database and relaxing it with the learned potential PET-OMat"}, "ground_state": {"method": "r²SCAN", "program": "dft", "energy_above_hull_meV_per_atom": 0, "magnetic_order": "none"}, "run_times": {"this_property": ["r²SCAN single point with band energies (14 atoms, 40 k-points, bands at 54 k-points): 16 s on 4 vCPUs (AMD EPYC).", "r²SCAN single point with band energies, 4 runs (14 atoms, 40 k-points): from 8 s (bands at 237 k-points) to 15 s (bands at 320 k-points) on 16 vCPUs, summing to 40 s.", "BoltzTraP2, band interpolation and Boltzmann transport (14 atoms, 2 bands, 497 irreducible k-points): 5 s on 4 vCPUs (Intel Xeon).", "Together these used 12 vCPU-minutes."]}}